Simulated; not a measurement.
{"formula": "Pd8Ge2P", "space_group": "C2/m", "property": "orbital make-up of the electronic states", "method": {"name": "r²SCAN, with Löwdin's projections of the states", "program": "our DFT code", "known_error": "In our tests on 61 crystals, our DFT code and VASP agreed within 0.05 eV on a centre and 1 point on a share nine times in ten, but another choice of orbitals often changes a share by 10 to 60% of itself, and typically moves a centre by 0.1 eV, or by 0.3 for an early metal's d and 0.7 for a metal's p."}, "notes": ["Our DFT code projects the states on free atoms' orbitals, made orthogonal by Löwdin's method, and our own script averages over energy, so counts and shares are approximate.", "A shell's centre is the mean energy of the middle 80% of its filled states, over all its element's atoms, and its marks are the means around their 10% and 90% points. Its count includes its share of the bonds, so a formally empty shell has one too.", "Energies are from the Fermi level, and states are counted down to −12 eV, or −17 for Ge 4s, Ge 4p and P 3p. A shell may have gaps between its marks, so its centre is a mean and needn't be a level. Weight in a distant band can pull a mark far out, and the centre too.", "Densities of states are of both spins, and are converged to about 5%, except beside narrow peaks and in dips. Those at the Fermi level are averaged over about 0.1 eV, so beside a steep edge they take in its tail.", "The rest of the states lies in shells that aren't named, such as most elements' outer s, or in no orbital, as between the atoms. Most metals' empty p shells aren't projected on, so their neighbours' counts and shares take in part of that weight."], "values": {"filled_shells": {"Pd 4d": {"electrons_per_atom": 9.3, "centre_eV": -3.16, "lower_mark_eV": -5.4, "upper_mark_eV": -1.3}, "Ge 4s": {"electrons_per_atom": 1.4, "centre_eV": -9.57, "lower_mark_eV": -10.7, "upper_mark_eV": -2.7}, "Ge 4p": {"electrons_per_atom": 2.7, "centre_eV": -4.35, "lower_mark_eV": -6.3, "upper_mark_eV": -0.8}, "P 3p": {"electrons_per_atom": 3.5, "centre_eV": -5.33, "lower_mark_eV": -6.8, "upper_mark_eV": -1.1}}, "states_at_the_fermi_level_per_eV_per_atom": 0.31, "mean_states_per_eV_per_atom_in_ranges_from_the_fermi_level": {"−1.5 to 0 eV": 0.74, "−0.3 to 0 eV": 0.36, "0 to 0.3 eV": 0.28, "0 to 1.5 eV": 0.3}, "shares_at_the_fermi_level_percent": {"Pd 4d": 53, "Ge 4p": 21, "P 3p": 9, "Ge 4s": 4, "the rest": 14}, "states_at_the_fermi_level_per_eV_per_atom_of_its_element": {"Pd 4d": 0.23, "Ge 4s": 0.063, "Ge 4p": 0.36, "P 3p": 0.3}}, "structure": {"cell": {"a": 14.897, "b": 4.111, "c": 5.59, "beta": 107.29}, "sites": [["Pd", "4i", 0.0925, 0, 0.4296], ["Pd", "4i", 0.1569, 0, 0.9647], ["Pd", "4i", 0.2908, 0, 0.6939], ["Pd", "4i", 0.4741, 0, 0.2165], ["Ge", "4i", 0.3197, 0, 0.2934], ["P", "2a", 0, 0, 0]], "relaxed_in": "r²SCAN", "starting_structure": "a calculated one from the Alexandria database"}, "ground_state": {"method": "r²SCAN", "program": "our DFT code", "energy_above_hull_meV_per_atom": 19, "magnetic_order": "none"}, "notes_on_the_results": {"notes": ["Within 1.5 eV of the Fermi level the density of states, per eV and atom and averaged over about 0.1 eV, is highest (1.69) at −1.45 eV. Within 1.5 eV of the Fermi level it is lowest (0.22) at +0.35 eV."]}, "run_times": {"this_property": ["Our DFT code, r²SCAN single point with density of states (11 atoms, 567 k-points, 3,468-point k-mesh for the density of states): 77 s on 16 vCPUs (AMD EPYC)."]}}